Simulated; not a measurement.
{"formula": "Mn2ZnGe", "space_group": "P4/mmm", "property": "orbital make-up of the electronic states", "method": {"name": "r²SCAN, with Löwdin's projections of the states", "program": "our DFT code", "known_error": "In our tests on 61 crystals, our DFT code and VASP agreed within 0.05 eV on a centre and 1 point on a share nine times in ten, but another choice of orbitals often changes a share by 10 to 60% of itself, and typically moves a centre by 0.1 eV, or by 0.3 for an early metal's d and 0.7 for a metal's p."}, "notes": ["Our DFT code projects the states on free atoms' orbitals, made orthogonal by Löwdin's method, and our own script averages over energy, so counts and shares are approximate.", "A shell's centre is the mean energy of the middle 80% of its filled states, over all its element's atoms, and its marks are the means around their 10% and 90% points. Its count includes its share of the bonds, so a formally empty shell has one too.", "In our tests against measurement (in arXiv:1505.05245 and arXiv:2007.11150), r²SCAN put the d states of Zn and Cd 1.6 to 3.2 eV too high.", "Energies are from the Fermi level, and states are counted down to −12 eV, or −17 for Zn 3d, Ge 4s and Ge 4p. A shell may have gaps between its marks, so its centre is a mean and needn't be a level. Weight in a distant band can pull a mark far out, and the centre too.", "Densities of states are of both spins, and are converged to about 5%, except beside narrow peaks and in dips. Those at the Fermi level are averaged over about 0.1 eV, so beside a steep edge they take in its tail.", "The rest of the states lies in shells that aren't named, such as most elements' outer s, or in no orbital, as between the atoms. Most metals' empty p shells aren't projected on, so their neighbours' counts and shares take in part of that weight.", "The remaining notes are on the crystal's structure and ground state.", "r²SCAN can give a metal moments that are too large, or that the real one lacks, and can choose the wrong order.", "r²SCAN's large moments on Mn made several metals' volumes over 5% too large in our tests."], "caution": "The crystal's structure or ground state is in some doubt; see the notes after the results.", "structure": {"cell": {"a": 3.927, "c": 3.647}, "sites": [["Mn", "2e", 0, 0.5, 0.5], ["Zn", "1a", 0, 0, 0], ["Ge", "1c", 0.5, 0.5, 0]], "relaxed_in": "r²SCAN", "starting_structure": "a calculated one from the Alexandria database"}, "values": {"filled_shells": {"Mn 3d": {"electrons_per_atom": 5.8, "centre_eV": -2.64, "lower_mark_eV": -4.5, "upper_mark_eV": -0.8}, "Zn 3d": {"electrons_per_atom": 9.9, "centre_eV": -7.7, "lower_mark_eV": -7.9, "upper_mark_eV": -7.3}, "Ge 4s": {"electrons_per_atom": 1.6, "centre_eV": -9.44, "lower_mark_eV": -11.2, "upper_mark_eV": -4.3}, "Ge 4p": {"electrons_per_atom": 3.6, "centre_eV": -3.85, "lower_mark_eV": -7.2, "upper_mark_eV": -0.9}}, "states_at_the_fermi_level_per_eV_per_atom": 0.33, "mean_states_per_eV_per_atom_in_ranges_from_the_fermi_level": {"−1.5 to 0 eV": 0.63, "−0.3 to 0 eV": 0.38, "0 to 0.3 eV": 0.34, "0 to 1.5 eV": 0.44}, "shares_at_the_fermi_level_percent": {"Mn 3d": 64, "Ge 4p": 16, "Ge 4s": 1, "Zn 3d": 1, "the rest": 18}, "states_at_the_fermi_level_per_eV_per_atom_of_its_element": {"Mn 3d": 0.42, "Zn 3d": 0.009, "Ge 4s": 0.015, "Ge 4p": 0.21}}, "ground_state": {"method": "r²SCAN", "program": "our DFT code", "energy_above_hull_meV_per_atom": 34, "magnetic_order": "antiferromagnetic"}, "notes_on_the_results": {"notes": ["Within 1.5 eV of the Fermi level the density of states, per eV and atom and averaged over about 0.1 eV, is highest (0.99) at −1.05 eV. It stays above half of that from −1.58 to −0.28 eV, which reaches beyond those 1.5 eV. Within 1.5 eV of the Fermi level it is lowest (0.31) at +0.40 eV.", "The remaining notes are on the crystal's structure and ground state.", "Against the structure on which the magnetic orders were first compared, the lowest one's relaxation strains the crystal by up to 3.6%."]}, "run_times": {"this_property": ["Our DFT code, r²SCAN single point with density of states (8 atoms, 405 k-points, 2,601-point k-mesh for the density of states, spin-polarised): 13 s on 16 vCPUs (AMD EPYC)."]}}